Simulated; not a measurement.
{"material": "amorphous Al₆₉Si₃₁ oxynitride with 32% N", "nominal_atomic_percent": {"Al": 28.43, "N": 18.81, "O": 39.98, "Si": 12.77}, "how_its_cells_were_made": "The learned potential PET-MAD-S 1.6 cooled 6 melts of about 102 atoms (starting temperature 3900 to 4200 K) at 85 to 93 K/ps, with its pressure corrected to DFT's, to 45% of their starting temperature, and then to 300 K in a few ps. VASP, in r²SCAN+rVV10 without spin, then relaxed each glass's atoms and volume at 0 K. Springs kept the hot anions from pairing. So fast a quench leaves more disorder than a real glass has, and the composition may really crystallise or unmix.", "cell": "Number 4 of 6. One cell's values scatter about the glass's.", "atoms_in_the_cell": {"Al": 30, "N": 20, "O": 41, "Si": 13}, "structure": {"method": "A learned potential's quench, last relaxed in r²SCAN+rVV10 by our DFT code.", "cubic_cell_side_angstrom": 10.448, "positions_angstrom": {"Al": [[1.6, 8.13, 9.09], [4.6, 9.2, 2.95], [1.68, 3.17, 8.45], [5.7, 1.23, 2.81], [4.93, 4.07, 8.34], [8.24, 0.15, 3.82], [6.15, 7.11, 4.51], [3.84, 1.29, 7.79], [6.09, 0.29, 9.29], [0.29, 9.91, 0.05], [2.17, 7.4, 1.43], [9.19, 6.03, 5.2], [2.69, 1.03, 1.98], [8.5, 1.43, 0.6], [10.24, 9.19, 5.24], [3.96, 6.53, 9.8], [5.14, 6.16, 1.83], [6.99, 9.73, 6.28], [1.23, 0.93, 4.8], [6.91, 3.68, 0.66], [5.07, 7.15, 7.04], [4.14, 9.62, 0.28], [9.85, 3.27, 3.85], [4.12, 2.41, 10.35], [8.5, 0.98, 8.41], [6.48, 3.69, 3.74], [3.88, 5.22, 4.62], [3.44, 2.77, 4.09], [10.28, 5.68, 7.98], [2.44, 4.35, 1.6]], "N": [[4.99, 2.56, 7.26], [4.31, 0.72, 9.53], [0.2, 4.93, 4.52], [1.2, 0.27, 1.34], [1.52, 9.88, 6.07], [1.3, 4.58, 7.36], [0.03, 10.36, 3.93], [5.18, 2.35, 4.23], [8.84, 5.45, 6.83], [1.09, 7.05, 7.82], [9.74, 5.54, 9.75], [3.95, 5.8, 8.07], [8.78, 0.45, 2.04], [4.42, 0.35, 1.85], [9.82, 0.6, 7.1], [6.88, 3.73, 5.56], [3.33, 5.88, 0.99], [0.56, 7.98, 0.25], [0.48, 2.58, 5.5], [2.38, 6.01, 5.43]], "O": [[3.45, 7.95, 6.82], [6.65, 4.59, 8.19], [8.39, 4.2, 3.22], [3.27, 3.32, 9.1], [6.95, 5.34, 1.5], [7.83, 6.49, 4.02], [4.07, 10.44, 6.67], [9.28, 6.52, 1.82], [6.11, 8.28, 5.83], [0.35, 2.99, 9.52], [5.13, 6.09, 5.56], [5.98, 9.27, 10.32], [6.23, 7.6, 8.28], [3.62, 9.12, 4.4], [0.74, 4.45, 1.25], [3.28, 8.21, 9.65], [8.54, 2.71, 7.36], [8.45, 9.42, 5.26], [7.23, 1.55, 9.81], [0.22, 2.31, 2.69], [6.58, 2.65, 2.09], [2.93, 4.29, 3.29], [1.99, 1.53, 7.73], [3.06, 2.66, 1.28], [5.32, 5.08, 3.34], [2.95, 3.57, 5.56], [6.49, 10.24, 3.44], [6.71, 0.93, 5.88], [9.45, 0.49, 9.85], [2.54, 1.35, 3.74], [8.71, 1.88, 4.64], [1.53, 7.0, 2.97], [7.23, 10.19, 8.03], [5.57, 6.81, 0.14], [5.4, 3.64, 10.23], [1.14, 9.83, 8.86], [8.19, 7.74, 10.21], [3.46, 8.58, 1.63], [8.71, 3.29, 0.53], [5.49, 7.59, 2.93], [10.37, 7.41, 5.03]], "Si": [[0.98, 0.24, 7.49], [7.64, 4.26, 6.98], [5.89, 2.32, 5.86], [10.41, 0.7, 2.44], [3.22, 9.3, 5.93], [1.13, 6.41, 4.36], [6.62, 7.82, 9.8], [9.58, 6.94, 0.24], [9.44, 1.96, 6.13], [1.36, 4.12, 5.71], [10.16, 4.08, 0.07], [2.41, 6.17, 7.19], [8.15, 5.68, 2.56]]}}, "density": {"method": "The volume that VASP's r²SCAN+rVV10 gave after the learned potential's quench.", "known_error": "It was 4% from the measured density (root mean square) in 45 oxide glasses and dense films.", "g_per_cm3": 3.07}, "thermal_conductivity": {"method": "Calculated by the harmonic theory of Allen and Feldman, in r²SCAN+rVV10 without spin, by our plane-wave PAW DFT code. That relaxed the cell's atoms again at its volume, to 0.003 eV/Å, and found its force constants by perturbation theory, at 500 eV and Γ. They were interpolated to 4×4×4 wavevectors, with the long-ranged forces of the Born charges. A mode's diffusivity sums its couplings to the others by the heat flux, and we gave that sum's delta function a Gaussian's standard deviation of 1.5 meV, which is four spacings of the lower half of the modes. The modes have Bose–Einstein statistics, and the structure is frozen at every temperature. Anharmonicity, the long free paths of sound waves, any electrons' heat and a film's interfaces are left out.", "known_error": "It usually reads low, and it failed its check on films. For about 55 bulk oxide glasses at room temperature, it gave a median 0.8 of the measured value, and 0.65 to 1.1 for eight in ten. About a quarter of those were measured as diffusivities, which we multiplied by our own heat capacities. For 19 oxide and nitride films the median was 0.8 too, but that range was 0.5 to 1.6, and it predicted the changes between one laboratory's films no better than assuming none. In–Zn and In–Ga–Zn oxides read 0.45 to 0.75, and no oxide of Hf or Zr could be checked. Other temperatures are nearly unchecked, and the cold values can be much lower still, as Si₃N₄'s was at 100 K.", "at_300_k_w_per_m_k": 1.36, "along_x_y_and_z_at_300_k_w_per_m_k": [1.39, 1.23, 1.46], "by_temperature_w_per_m_k": {"100 K": 0.516, "150 K": 0.822, "200 K": 1.06, "250 K": 1.23, "300 K": 1.36, "400 K": 1.53, "500 K": 1.63, "600 K": 1.69}}, "dielectric_response": {"method": "Perturbation theory in r²SCAN+rVV10 by our DFT code, on a shifted 2×2×2 mesh, with the ions' part from the harmonic modes at Γ. One soft mode can dominate that part in a cell.", "known_error": "These weren't themselves checked against measurements. In 356 oxide cells both constants were a median 2% above those of a method in VASP, whose static constant erred by about 25% against measured oxides. That one was 1.6 to 1.8 times too high for five of nine films with much La or Zr, and only 0.4 to 0.6 of the four highest measured constants, those of Nb₂O₅, SrTa₂O₆, LaLuO₃ and a bismuth borate.", "electronic_dielectric_constant": 3.22, "static_dielectric_constant": 10.4, "mean_born_charges_e": {"Al": 2.76, "N": -2.23, "O": -1.93, "Si": 3.16}}, "run_times": ["r²SCAN+rVV10 relaxation, perturbation theory with a field and Allen–Feldman sums in our DFT code (104 atoms): 406 s on 16 vCPUs (AMD EPYC)."]}